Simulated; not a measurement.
{"formula": "RbPBr3", "space_group": "P-1", "property": "electric field gradients and quadrupole couplings", "method": {"name": "r²SCAN+rVV10", "program": "dft", "known_error": "In our tests on 74 crystals, 83 quadrupole couplings of various elements lay typically 10% from the measured ones, and within 25% four times in five, though small ones can be far off."}, "notes": ["The gradients are for atoms at rest. Vzz is the tensor's principal value of largest size. A coupling is the size of eQVzz/h, for the isotope's tabulated quadrupole moment Q (Stone, IAEA, INDC(NDS)-0833, 2021). A site's number counts its element's sites in the structure's order.", "The remaining notes are on the crystal's structure and ground state.", "The gap of a halide in r²SCAN+rVV10 is typically 25 to 35% too narrow, by our tests."], "caution": "Some of these results are doubtful; see the notes after them.", "structure": {"cell": {"a": 6.369, "b": 6.811, "c": 8.207, "alpha": 107.08, "beta": 98.4, "gamma": 92.26}, "sites": [["Rb", "2i", 0.2184, 0.2451, 0.4608], ["P", "2i", 0.4455, 0.9316, 0.8571], ["Br", "2i", 0.1673, 0.1257, 0.8529], ["Br", "2i", 0.2575, 0.7186, 0.4003], ["Br", "2i", 0.2875, 0.6445, 0.881]], "relaxed_in": "r²SCAN+rVV10", "starting_structure": "a calculated one from the Alexandria database"}, "values": {"sites": {"Rb": {"Vzz_1e21_V_per_m2": 4.08, "asymmetry": 0.28, "isotope": "87Rb", "quadrupole_coupling_size_MHz": 13.2, "highest_NQR_line_MHz": 6.67}, "P": {"Vzz_1e21_V_per_m2": -13.0, "asymmetry": 0.42}, "Br1": {"Vzz_1e21_V_per_m2": 60.4, "asymmetry": 0.06, "Vzz_axis": "towards a neighbouring P", "isotope": "79Br", "quadrupole_coupling_size_MHz": 451, "highest_NQR_line_MHz": 226}, "Br2": {"Vzz_1e21_V_per_m2": 1.42, "asymmetry": 0.99, "isotope": "79Br", "quadrupole_coupling_size_MHz": 10.6, "highest_NQR_line_MHz": 6.1}, "Br3": {"Vzz_1e21_V_per_m2": 61.7, "asymmetry": 0.07, "Vzz_axis": "towards a neighbouring P", "isotope": "79Br", "quadrupole_coupling_size_MHz": 460, "highest_NQR_line_MHz": 230}}}, "ground_state": {"method": "r²SCAN+rVV10", "program": "dft", "energy_above_hull_meV_per_atom": 60, "magnetic_order": "none"}, "notes_on_the_results": {"notes": ["By Löwdin's projections, Br1's p orbital along the axis of Vzz holds 1.33 electrons, and the two across it 1.92 each on average; Br2's p orbital along the axis of Vzz holds 1.92 electrons, and the two across it 1.93 each on average; Br3's p orbital along the axis of Vzz holds 1.32 electrons, and the two across it 1.92 each on average. These counts move charge from anions to cations, so they compare only between sites with like neighbours, and to about 0.03 electron. In our tests such counts followed large changes of a gradient, but not always those of about 10%.", "Where the asymmetry is near 1, Vzz's sign and axis say little.", "The remaining notes are on the crystal's structure and ground state.", "The crystal's relaxation moved far from the starting structure."]}, "run_times": {"this_property": ["r²SCAN+rVV10 single point with electric field gradients (10 atoms, 120 k-points): 11 s on 16 vCPUs (Intel Xeon).", "r²SCAN+rVV10 single point (10 atoms, 120 k-points): 10 s on 16 vCPUs (Intel Xeon).", "Together these used 5.6 vCPU-minutes."]}}